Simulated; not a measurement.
{"formula": "Ba7Ta2Nb4O21", "space_group": "R-3m", "property": "electric field gradients and quadrupole couplings", "method": {"name": "r²SCAN", "program": "dft", "known_error": "In our tests on 74 crystals, none a known magnet or with a U, 83 quadrupole couplings lay typically 10% from the measured ones, but small ones can be far off, and in four salts with nearly degenerate d orbitals Fe's Mössbauer splittings were mostly 1.6 to 3 times too large."}, "notes": ["The gradients are for atoms at rest. Vzz is the tensor's principal value of largest size. A coupling is the size of eQVzz/h, for the isotope's tabulated quadrupole moment Q (Stone, IAEA, INDC(NDS)-0833, 2021). A site's number counts its element's sites in the structure's order.", "Spin–orbit coupling is left out, which can move the gradients at and beside Ta. In our tests it moved some heavy elements' by next to nothing, and Bi's in Bi₂Se₃ by over half.", "The remaining notes are on the crystal's structure and ground state.", "Without a U, r²SCAN can turn an insulating oxide or halide with moments into a metal.", "r²SCAN can give a metal moments that are too large, or that the real one lacks, and can choose the wrong order."], "caution": "Some of these results are doubtful; see the notes after them.", "structure": {"cell": {"a": 5.805, "c": 49.665}, "sites": [["Ba", "3a", 0, 0, 0], ["Ba", "6c", 0, 0, 0.1498], ["Ba", "6c", 0, 0, 0.2355], ["Ba", "6c", 0, 0, 0.3819], ["Ta", "6c", 0, 0, 0.0722], ["Nb", "6c", 0, 0, 0.31], ["Nb", "6c", 0, 0, 0.4562], ["O", "9e", 0.5, 0, 0], ["O", "18h", 0.1634, 0.8366, 0.4731], ["O", "18h", 0.1644, 0.8356, 0.0931], ["O", "18h", 0.1642, 0.8358, 0.953]], "relaxed_in": "r²SCAN", "starting_structure": "a guess, made by putting other elements into another crystal's structure, and relaxing or resizing it with learned potentials"}, "values": {"sites": {"Ba1": {"Vzz_1e21_V_per_m2": -3.46, "asymmetry": 0.0, "isotope": "137Ba", "quadrupole_coupling_size_MHz": 19.7, "highest_NQR_line_MHz": 9.87}, "Ba2": {"Vzz_1e21_V_per_m2": 0.91, "asymmetry": 0.0, "isotope": "137Ba", "quadrupole_coupling_size_MHz": 5.21, "highest_NQR_line_MHz": 2.61}, "Ba3": {"Vzz_1e21_V_per_m2": -2.45, "asymmetry": 0.0, "isotope": "137Ba", "quadrupole_coupling_size_MHz": 14.0, "highest_NQR_line_MHz": 7.0}, "Ba4": {"Vzz_1e21_V_per_m2": -1.52, "asymmetry": 0.0, "isotope": "137Ba", "quadrupole_coupling_size_MHz": 8.65, "highest_NQR_line_MHz": 4.33}, "Ta": {"Vzz_1e21_V_per_m2": 5.28, "asymmetry": 0.0, "isotope": "181Ta", "quadrupole_coupling_size_MHz": 404, "highest_NQR_line_MHz": 86.7}, "Nb1": {"Vzz_1e21_V_per_m2": 1.02, "asymmetry": 0.0, "Vzz_axis": "along c", "isotope": "93Nb", "quadrupole_coupling_size_MHz": 7.85, "highest_NQR_line_MHz": 1.31}, "Nb2": {"Vzz_1e21_V_per_m2": 6.33, "asymmetry": 0.0, "Vzz_axis": "along c", "isotope": "93Nb", "quadrupole_coupling_size_MHz": 49.0, "highest_NQR_line_MHz": 8.16}, "O1": {"Vzz_1e21_V_per_m2": 0.85, "asymmetry": 0.11, "isotope": "17O", "quadrupole_coupling_size_MHz": 0.529, "highest_NQR_line_MHz": 0.158}, "O2": {"Vzz_1e21_V_per_m2": -1.92, "asymmetry": 0.14, "isotope": "17O", "quadrupole_coupling_size_MHz": 1.19, "highest_NQR_line_MHz": 0.355}, "O3": {"Vzz_1e21_V_per_m2": 1.72, "asymmetry": 0.1, "isotope": "17O", "quadrupole_coupling_size_MHz": 1.06, "highest_NQR_line_MHz": 0.318}, "O4": {"Vzz_1e21_V_per_m2": 1.97, "asymmetry": 0.05, "isotope": "17O", "quadrupole_coupling_size_MHz": 1.22, "highest_NQR_line_MHz": 0.365}}}, "ground_state": {"method": "r²SCAN", "program": "dft", "energy_above_hull_meV_per_atom": 5, "magnetic_order": "ferromagnetic", "kind_of_order_is_decided_in_this_method": false}, "notes_on_the_results": {"notes": ["The run for the nuclei lost most of the crystal's weak moments, so its values aren't those of the magnetic state.", "By Löwdin's projections, Nb1's d orbitals hold 3.30 electrons, and dxy + dx²−y² − (dxz + dyz)/2 − dz² is 0.00, with z along the axis of Vzz; Nb2's d orbitals hold 3.14 electrons, and dxy + dx²−y² − (dxz + dyz)/2 − dz² is +0.10, with z along the axis of Vzz. These counts move charge from anions to cations, so they compare only between sites with like neighbours, and to about 0.03 electron. A positive imbalance makes Vzz more positive, but uneven p orbitals, which aren't counted, often outweigh it.", "At Ba1, Ba2, Ba3, Ba4, Ta, O1, O2, O3 and O4, a coarser mesh of k-points may change the gradient by up to a quarter, or by 0.04 × 10²¹ V/m² where it is small.", "The remaining notes are on the crystal's structure and ground state.", "The magnetic order is undecided, since the lowest states are too close to rank with confidence.", "The ground state's Fermi level lies about 0.6 eV above a gap of about 2.6 eV, with 2 electrons between them for every 34 atoms."]}, "run_times": {"this_property": ["r²SCAN single point with electric field gradients, 2 runs (34 atoms, spin-polarised): 33 s (98 k-points) and 3.1 min (338 k-points) on 16 vCPUs (AMD EPYC).", "r²SCAN single point (34 atoms, 242 k-points, spin-polarised): 1.8 min on 16 vCPUs (AMD EPYC).", "Together these used 87 vCPU-minutes."]}}